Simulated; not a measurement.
{"formula": "MgVCo2", "space_group": "P4/mmm", "property": "plasma frequency and Fermi velocity", "method": {"name": "r²SCAN", "program": "The DFT code and BoltzTraP2 26.3.1", "known_error": "In our tests on 28 metals, its plasma frequencies missed the measured ones by 13% in the median and were mostly too high, most of all in the magnets Fe and FeSn, at 1.7 and 2.6 times the measured."}, "notes": ["BoltzTraP2 interpolated the bands from 1200 irreducible k-points. The sums over the Fermi surface are at 300 K, without spin–orbit coupling. The plasma frequency is Drude's, unscreened. All electrons are taken to have one mean free path λ, which isn't calculated. Correlations that make electrons heavier are left out.", "These are the figures of the magnetic order that is given, and can change much with that order.", "The remaining notes are on the crystal's structure and ground state.", "r²SCAN puts the magnetic metals Cr, Fe and Co too low in energy beside many of their compounds, so one that has been made can seem unstable, most of all where that element is among its competing phases.", "r²SCAN can give a metal moments that are too large, or that the real one lacks, and can choose the wrong order."], "values": {"plasma_frequency_eV": 3.17, "rms_fermi_velocity_1e5_m_per_s": 3.57, "resistivity_times_mean_free_path_1e-16_ohm_m2": 18.5, "lowest_plasma_frequency_eV": 1.5, "highest_plasma_frequency_eV": 3.74, "resistivity_times_mean_free_path_along_best_axis_1e-16_ohm_m2": 13.5, "resistivity_times_mean_free_path_along_worst_axis_1e-16_ohm_m2": 69.1}, "structure": {"cell": {"a": 2.897, "c": 6.204}, "sites": [["Mg", "1a", 0, 0, 0], ["V", "1b", 0, 0, 0.5], ["Co", "2h", 0.5, 0.5, 0.2896]], "relaxed_in": "r²SCAN", "starting_structure": "a calculated one from the Alexandria database"}, "ground_state": {"method": "r²SCAN", "program": "dft", "energy_above_hull_meV_per_atom": 34, "magnetic_order": "antiferromagnetic"}, "notes_on_the_results": {"notes": ["The plasma frequency is 3.74 eV in the ab plane and 1.50 along c, with a root mean square of 3.17. On their own k-mesh, these sums have 0.39 states per eV and atom at the Fermi level.", "The resistivity times λ is 13.5 × 10⁻¹⁶ Ω m² in the ab plane and 69.1 along c, with a harmonic mean of 18.5."]}, "run_times": {"this_property": ["r²SCAN single point with band energies, 8 runs (8 atoms, 2,048 k-points, spin-polarised): from 14 s (bands at 84 k-points) to 52 s (bands at 459 k-points) on 16 vCPUs, summing to 4.3 min.", "BoltzTraP2, band interpolation and Boltzmann transport, 4 runs (8 atoms, 12 bands): from 8 s (84 irreducible k-points) to 20 s (1,200 irreducible k-points) on 4 vCPUs (AMD EPYC), summing to 45 s.", "Together these used 72 vCPU-minutes."]}}